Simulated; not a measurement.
{"formula": "Zr4Mn7Ge6", "space_group": "Im-3m", "property": "Bader charges", "method": {"name": "r²SCAN, with Bader's analysis of the density", "program": "our DFT code", "known_error": "In our tests on over 100 crystals, our DFT code's and VASP's mean charges of an element differed by 0.01 e in the median, and by about 0.3 e at most, in perchlorates, where our DFT code's match a calculation with all the electrons."}, "notes": ["Sites are numbered by element in the order of the structure's list, and are given only where an element's atoms differ by 0.05 e or more.", "A Bader charge is not an oxidation state: in a salt it's usually smaller, and in an alloy it also counts how the atoms share the space.", "Our own script averages the atoms' charges, and gives any maximum of the density on a bond between two like atoms of a non-metal or metalloid to those atoms.", "Electrons between the atoms, as in an electride, count as an atom's unless the density has a maximum there.", "The remaining notes are on the crystal's structure and ground state.", "r²SCAN can give a metal moments that are too large, or that the real one lacks, and can choose the wrong order.", "r²SCAN's large moments on Mn made several metals' volumes over 5% too large in our tests."], "values": {"mean_charges_e": {"Zr": 1.41, "Mn": 0.1, "Ge": -1.06}, "charges_of_unlike_sites_e": {"Mn1": 0.46, "Mn2": 0.04}, "mean_basin_volumes_Å3": {"Zr": 14.7, "Mn": 13.5, "Ge": 19.7}}, "structure": {"cell": {"a": 8.152}, "sites": [["Zr", "8c", 0.25, 0.25, 0.25], ["Mn", "2a", 0, 0, 0], ["Mn", "12d", 0.25, 0, 0.5], ["Ge", "12e", 0.3124, 0, 0]], "relaxed_in": "r²SCAN", "starting_structure": "a calculated one from the Open Quantum Materials Database"}, "ground_state": {"method": "r²SCAN", "program": "our DFT code", "energy_above_hull_meV_per_atom": 98, "magnetic_order": "ferrimagnetic"}, "run_times": {"this_property": ["Our DFT code, r²SCAN single point with Bader charges (17 atoms, 7×7×7 k-mesh, spin-polarised): 56 s on 16 vCPUs (Intel Xeon)."]}}